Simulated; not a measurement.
{"formula": "CaTa2O6", "space_group": "Pm-3", "property": "elastic stiffness", "method": {"name": "r²SCAN, from the stresses under small strains with the atoms relaxed, at 0 K", "program": "dft", "known_error": "In our tests of r²SCAN on semiconductors and insulators without moments, the bulk modulus was typically 6% from the measured one (167 crystals), and the shear modulus 4%, mostly too high (57)."}, "notes": ["The values leave out spin–orbit coupling.", "The remaining notes are on the crystal's structure and ground state.", "A real form can lie above another if it is made at high pressure or temperature. DFT can also misrank two forms, as r²SCAN puts rutile above anatase, and hcp Co above bcc.", "The gap in r²SCAN is typically 20 to 30% too narrow, by our tests.", "With spin–orbit coupling a gap in r²SCAN is usually too narrow, so it needn't be nearer the real one than the gap without."], "caution": "Some of these results are doubtful; see the notes after them.", "structure": {"cell": {"a": 7.781}, "sites": [["Ca", "1a", 0, 0, 0], ["Ca", "3c", 0, 0.5, 0.5], ["Ta", "8i", 0.2508, 0.2508, 0.2508], ["O", "12j", 0, 0.2227, 0.2747], ["O", "12k", 0.5, 0.2896, 0.2173]], "relaxed_in": "r²SCAN", "starting_structure": "a calculated one from the Materials Project"}, "values": {"bulk_modulus_GPa": null, "shear_modulus_GPa": null, "young_modulus_GPa": null, "poisson_ratio": null, "elastically_stable": null, "elastic_constants_GPa": null, "density_g_per_cm3": 7.02}, "ground_state": {"method": "r²SCAN", "program": "dft", "energy_above_hull_meV_per_atom": 87, "magnetic_order": "none"}, "notes_on_the_results": {"notes": ["A strain of about 1% moves atoms by up to 0.32 Å, too far for the stresses to be taken as linear in it, so there are no reliable elastic constants. The crystal is very soft along that motion, or unstable. Atoms of the site O1, counting that element's sites in the structure's order, move furthest, one of them roughly along [011], under the strain ε₂ = +1%, ε₅ = −1.5%.", "A linear fit to the stresses all the same gives, in GPa, C₁₁ = 83.0, C₁₂ = 208, C₄₄ = 84.6 (atoms relaxed under strains of about 1%). By those the crystal would be mechanically unstable. These numbers may be far off, and don't count as results.", "The remaining notes are on the crystal's structure and ground state.", "The crystal lies 87 meV per atom above another structure of this formula, a measured one (COD 9012587) in space group Pnma.", "The ground state's band edges weren't searched for again with spin–orbit coupling, so its gap with that may be too wide."]}, "run_times": {"this_property": ["r²SCAN relaxation in a fixed cell for the elastic constants, 2 runs (36 atoms, 54 k-points): 63 s (8 steps) and 4.5 min (14 steps) on 16 vCPUs (AMD EPYC)."]}}